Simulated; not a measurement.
{"formula": "Zr3Co2AuAl3", "space_group": "P-62m", "property": "magnetic ordering temperature, exchange couplings and magnons", "method": {"name": "r²SCAN linear response, with a classical Monte Carlo", "program": "The DFT code and UppASD 6.0.2"}, "notes": ["The spins are turned slightly, with all the electrons free to relax, and the energy is mapped on E = −Σ J e·e over pairs of unit vectors, so a positive J favours parallel spins.", "The Curie–Weiss temperature is much rougher than an ordering temperature, and can have the wrong sign where couplings compete.", "A coupling's neighbours are the number of such pairs that an atom of its first site has, on average.", "The values leave out spin–orbit coupling.", "The remaining notes are on the crystal's structure and ground state.", "r²SCAN puts the magnetic metals Cr, Fe and Co too low in energy beside many of their compounds, so one that has been made can seem unstable, most of all where that element is among its competing phases.", "r²SCAN can give a metal moments that are too large, or that the real one lacks, and can choose the wrong order."], "caution": "Some of these results are doubtful; see the notes after them.", "structure": {"cell": {"a": 7.174, "c": 3.401}, "sites": [["Zr", "3f", 0.4048, 0, 0], ["Co", "2d", "1/3", "2/3", 0.5], ["Au", "1a", 0, 0, 0], ["Al", "3g", 0.7259, 0, 0.5]], "relaxed_in": "r²SCAN", "starting_structure": "a calculated one from the Open Quantum Materials Database"}, "values": {"neel_temperature_K": 463, "mean_field_temperature_K": 660, "curie_weiss_temperature_K": -115, "model_keeps_the_order": true, "magnon_bandwidth_meV": 393, "fastest_magnon_speed_km_per_s": 99, "slowest_magnon_speed_km_per_s": 65, "mean_spins_by_hirshfeld_partitioning_μB": {"Co": 1.19}, "chief_couplings": [{"pair": "Co–Co", "distance_Å": 3.4, "neighbours": 2, "spins": "parallel", "J_meV": 34.4}, {"pair": "Co–Co", "distance_Å": 4.14, "neighbours": 3, "spins": "opposed", "J_meV": -16.6}, {"pair": "Co–Co", "distance_Å": 5.36, "neighbours": 6, "spins": "opposed", "J_meV": -8.2}, {"pair": "Co–Co", "distance_Å": 6.8, "neighbours": 2, "spins": "parallel", "J_meV": 8.8}, {"pair": "Co–Co", "distance_Å": 7.17, "neighbours": 6, "spins": "parallel", "J_meV": -1.8}]}, "ground_state": {"method": "r²SCAN", "program": "dft", "energy_above_hull_meV_per_atom": 25, "magnetic_order": "antiferromagnetic"}, "notes_on_the_results": {"notes": ["In this calculation it is a metal. The spins of Co are given the atoms' own moments, by Hirshfeld's partitioning, since the DFT code's figure for the moment that turns with each is much smaller, or of the other sign. The magnons depend on that choice, and are rough.", "All of one atom's couplings add up to: Co +171 meV. In such a sum each counts as positive where it favours this order. The model fades them out between 12 and 24 Å, and each sum is of the faded ones, though the chief couplings are given whole. In the model, parallel spins lie 100 meV per spin above this order, with the structure held.", "In the model this order is stable against every small turn, so no spiral, canting or other order lies lower.", "Moments this small change their size as they turn, which the model leaves out, so the temperatures may be wrong by a factor of two or more.", "The magnons are from linear spin-wave theory without anisotropy. The higher magnons would be broadened by the electrons' spin flips. The model holds these small moments at a fixed size, so its magnons may be far off.", "The response is on a k-mesh of 735 points, with a smearing of 0.1 eV.", "A metal's distant couplings converge slowly. In our test on 142 metals of up to 16 atoms, by the force theorem, a k-mesh 1.5 times as fine, with the couplings faded out by 36 Å, changed the mean-field temperature by a median 1%. It changed those stiffnesses and magnon speeds that we would give as values by a median 3%, and one in ten by over 14%, and it reversed the order's stability against small turns in 9 of the metals."]}, "run_times": {"this_property": ["r²SCAN single point (9 atoms, 128 k-points, spin-polarised, light settings): 12 s on 4 vCPUs (AMD EPYC).", "r²SCAN single point with exchange couplings (9 atoms, 735 k-points, spin-polarised): 8.8 min on 8 vCPUs (Intel Xeon).", "UppASD, classical Heisenberg Monte Carlo temperature scan with the model's ground state and spin waves (2 spins and 764 couplings per cell, supercells of some thousands of spins): 3.8 min on 2 vCPUs (Intel Xeon).", "Together these used 79 vCPU-minutes."]}}